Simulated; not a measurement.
{"formula": "AgZnGaS3", "space_group": "Cm", "property": "point defect", "of": {"defect": "Cr on Zn's site"}, "method": {"name": "HSE06 supercell at one k-point, with the atoms held where r²SCAN left them after a search in PBEsol, and corrected for its size", "program": "VASP 6.6.1, with our DFT code for the band gap and the permittivities, and pydefect 0.10.1 for the correction", "known_error": "Twelve levels of V to Ni in five semiconductors, none an oxide or halide, lay 0.2 eV too near the valence band on average and up to 0.75."}, "notes": ["Charges from +4 to −4 were calculated, in a supercell of 48 atoms whose images lie 9.5 Å apart. There, at one mean-value k-point, away from Γ, VASP relaxed 54 defect structures with PBEsol, and then, with r²SCAN, the best at each charge that the defect held. A relaxation stops, often at its first step in the second functional, once it is predicted to gain under 4 meV more in the first or 8 meV in the second, and that gain is counted. One that runs out of steps may have up to 50 meV left. The size correction (after Kumagai and Oba) uses a static permittivity of 8.6 to 9.4 by axis.", "Where Cr has a partly filled d or f shell, its levels are less sure, since its structures and spins come from semilocal functionals, and a hybrid too can misplace such a shell.", "Only the nearest neighbours are listed, so longer bonds may be left out.", "The remaining notes are on the crystal's structure and ground state.", "r²SCAN puts Cu's and Ag's filled d levels too high, so such a compound's gap is typically 0.6 to 1.1 eV too narrow, and can close."], "caution": "Some of these results are doubtful; see the notes after them.", "values": {"host_band_gap_eV": 1.93, "stable_charges": [1, 0, -1], "transition_levels": [{"charges": "+1/0", "above_valence_band_eV": 0.16, "below_conduction_band_eV": 1.78}, {"charges": "0/-1", "above_valence_band_eV": 1.87, "below_conduction_band_eV": 0.06}]}, "structure": {"cell": {"a": 12.933, "b": 3.798, "c": 5.666, "beta": 115.86}, "sites": [["Ag", "2a", 0, 0, 0], ["Zn", "2a", 0.3326, 0, 0.3155], ["Ga", "2a", 0.6638, 0, 0.6643], ["S", "2a", 0.1777, 0, 0.4378], ["S", "2a", 0.4986, 0, 0.6981], ["S", "2a", 0.8182, 0, 0.0662]], "relaxed_in": "r²SCAN", "starting_structure": "a calculated one, made by putting other elements into a structure from the Materials Project or the Crystallography Open Database and relaxing it with the learned potential PET-OMat"}, "ground_state": {"method": "r²SCAN", "program": "our DFT code", "energy_above_hull_meV_per_atom": 22, "magnetic_order": "none"}, "notes_on_the_results": {"notes": ["VASP then ran HSE06 on six of the defect's structures and on the perfect cell, with the atoms held. Those are the states that were stable in r²SCAN or might become so, with any other spin that lay lowest in PBEsol but that neither of the two could hold, and the hybrid hasn't tested any other charge. The valence-band top is the perfect cell's highest level, moved by r²SCAN's step from its k-point to the true top, and the gap of 1.9 eV is HSE06's by our DFT code.", "As the Fermi level rises through the gap, the defect's charge goes from +1 to 0, then −1. (+1/0) lies 0.16 eV above the valence-band top and 1.78 eV below the conduction-band bottom. (0/−1) lies 1.87 eV above the valence-band top and 0.06 eV below the conduction-band bottom.", "Counting from the valence-band top, the study from r²SCAN's energies, in the same gap, has (+1/0) at 0.56 eV; (0/−1) at 1.75 eV.", "At a charge of +1, with three unpaired electrons and 88% of the atoms' spin on one Cr, it has 4 S at 2.27 to 2.37 Å, where Zn had 4 S at 2.29 to 2.39 Å. At a charge of 0, with four unpaired electrons and 95% of the atoms' spin on one Cr, it has 4 S at 2.33 to 2.49 Å, where Zn had 4 S at 2.29 to 2.39 Å. At a charge of −1, with five unpaired electrons and 93% of the atoms' spin on one Cr, it has 4 S at 2.39 to 2.43 Å, where Zn had 4 S at 2.29 to 2.39 Å.", "In HSE06 some of the charge is in a band at a charge of −2, so that state is left out.", "These further numbers aren't settled. A state at a charge of +4 isn't counted, since a carrier is held only weakly or loosely, and a distortion that wasn't calculated might trap it. If it is counted, then by HSE06's own states, at +4, +2, +1, 0, −1 and −2, the uncounted state at a charge of +4 misses being stable by 2.37 eV. The energy of so spread a hole depends on the cell. At its one k-point, the perfect crystal's highest filled level lies 0.31 eV below the valence-band top, and the hole gains up to 0.13 eV by exchange with itself.", "The level (0/−1) lies so near the conduction-band bottom that the charge −1 may not be stable."]}, "run_times": {"this_property": ["Our DFT code, r²SCAN single point (6 atoms, 64 k-points): 4 s on 4 vCPUs (AMD EPYC 9R45).", "Our DFT code, HSE06 single point with band energies (6 atoms, 135 k-points, bands at 1 k-point): 69 s on 16 vCPUs (Intel Xeon).", "Our DFT code, r²SCAN single point with band energies (6 atoms, 135 k-points, bands at 4 k-points): 13 s on 4 vCPUs (Intel Xeon).", "Our DFT code, r²SCAN DFPT Γ-point phonons, permittivity and Born charges with their ground state (6 atoms, 200 k-points, 1,372-point k-mesh for the density and further k-points of its own for the field's response): 49 s on 16 vCPUs (AMD EPYC).", "pydefect, finite-size charge corrections, 62 runs: 1 to 3 s each on 4 vCPUs (AMD EPYC), summing to 2.4 min.", "Its runs, timed or not, include those on the perfect crystal, and the semilocal search for the defect's structures."]}}